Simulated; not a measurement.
{"fragment": "HCOO", "formula": "CHO2", "covered_by": "F*, 12 in the cell, or 11.6 a nm²", "face": "Ir(111)", "about": "Part of a network of reactions for the thermal atomic layer deposition of Ir on itself. The slab was cut from the crystal at rev-vdW-DF2's lattice (a = 3.859 Å), and is 11.1 Å thick, with its lowest 67% of atoms held. In rev-vdW-DF2's tests of this slab with Cl, CO and an adatom, a finer k-mesh than the energies' moved an energy of adsorption by up to 0.02 eV (1.0%), a wider cell (where the site was the same) by 0.05 eV (2.3%), and more held layers by 0.06 eV (2.9%), where the percentages are of those energies' mean size.", "method": "Plane-wave PAW DFT in our DFT code. rev-vdW-DF2 made the structures and vibrations, from starts that learned potentials proposed, and r²SCAN+rVV10, optB88-vdW and RPBE are single points on those structures. optB88-vdW is close kin to rev-vdW-DF2, so their agreement shows little. RPBE has no dispersion, so it binds large fragments too weakly, to the slab and to each other. A star marks what is adsorbed. Energies are electronic, with no zero-point energy unless they say so. PET-MAD ran with D3 dispersion. The slab is Ir96, with its lowest 64 atoms held, in a cell of 1.03 nm² by 27.5 Å, with a dipole correction. Its k-mesh is 2×2 shifted for structures and 3×3 shifted for energies, which are extrapolated from a Gaussian smearing of 0.2 eV. Each energy had a search for lower electronic states. rev-vdW-DF2's also tested for a magnet, and the other methods have spin only where it found one. In a bond or a structure the slab's atoms are marked (s) and the layer's (l), and z is from the slab's highest atom under the layer alone. Atoms count as bonded within 1.22 times the sum of their covalent radii plus 0.1 Å, and hollows of different stacking aren't told apart. Wavenumbers are with the slab held still, so by the reduced mass the stretch of a bond to one of its atoms is too low, by up to about half where that atom is much the lighter. The layer is held still too, so the stretch of a heavy atom's bond to one of its light atoms can be several times too low. The layer's copies are spectators, and whatever the equation names is added to them. Every structure has that same count, which stay whole on the slab but are arranged anew, and its energy is taken against the layer alone, as its own search arranged it, which needn't be the lowest way. What is added can squeeze the spectators into the rest of a small cell, which can cost more than on a wide face at this coverage. Only a metal atom that is added, bare or in a complex, may bond to spectators, and not if one of its ligands is their like. Any other bond to one counts as another species, and so as another step. Whether such a layer would form, or last at a process's temperature, isn't tested here.", "the_layer_alone_in_rev-vdW-DF2": {"copies_by_their_bonds": {"F to 1 Ir": 12}}, "known_errors": ["Against 9 binding energies of H, O and small molecules on Ru, Rh and Ir, derived from measurements, the mean absolute error was 0.33 eV (29% of the mean size) in rev-vdW-DF2, 0.49 (43%) in r²SCAN+rVV10, 0.33 (29%) in optB88-vdW and 0.29 (25%) in RPBE. In rev-vdW-DF2, all of them were too strong. RPBE's error is mostly that of NH₃ and two alkanes, which it binds too weakly or not at all. In rev-vdW-DF2, 7 differences between them of over 0.2 eV (0.61 on average) were 25% off, and 100% had the right sign. So rev-vdW-DF2 missed our pass mark (0.2 eV and 25%, with differences under 50% off and 85% right in sign). Trends between faces are barely tested. No measured case had a halogen, a precursor or a large ligand, or was on Mo or a compound.", "That check is of clean faces. Among spectators only two values were checked, water's binding among O on Ru and CO's barrier to burning among O on Rh (with 0.44 of a layer, against the measured 0.5), and the mean absolute error was 0.18 eV (20% of the mean size) in rev-vdW-DF2, 0.33 (37%) in r²SCAN+rVV10, 0.18 (21%) in optB88-vdW and 0.27 (30%) in RPBE. These are too few for a pass.", "A lower arrangement may exist. A fragment that is no step's reactant has seldom had such a start.", "Of 161 random states and tops on covered faces, a search twice as long from another seed found one lower by over 0.1 eV for 29 (18%), by 1.12 eV at most, and only a higher one for 25. It found one for 1 of the 2 that had none.", "In 14 random cases with no spin in the narrower cells, VASP's r²SCAN+rVV10 gave the saddles' heights over their two ends within 0.008 eV of this program's on average (1.0% of their mean size), and 0.04 eV at worst."], "search": "The learned potential PET-MAD relaxed 72 starts, and then 32 changes to the lowest. Some were set aside, as it bonded to a spectator (5 starts); it broke up (1 start). Another learned potential relaxed the lowest again. DFT relaxed 5 of the proposed structures.", "reaction": "2 H2O(g) + CH4(g) → HCOO* + 3.5 H2(g)", "its_energy_eV": {"covered": {"rev-vdW-DF2": 0.61, "r²SCAN+rVV10": 0.53, "optB88-vdW": 0.46, "RPBE": 1.86, "range": "1.40 eV, 162% of their mean size (0.15 eV without RPBE)", "signs": "agree"}, "clean": {"rev-vdW-DF2": 1.11, "r²SCAN+rVV10": 1.13, "optB88-vdW": 0.99, "RPBE": 2.03}}, "rise_from_the_clean_face_eV": {"rev-vdW-DF2": -0.5, "r²SCAN+rVV10": -0.6, "optB88-vdW": -0.53, "RPBE": -0.17, "range": "0.43 eV, 96% of their mean size (0.10 eV without RPBE)", "signs": "agree"}, "in_rev-vdW-DF2": {"bonded": "O to 1 Ir (×2)", "bonded_on_the_clean_face": "O to 1 Ir (×2)", "bonds_to_the_slab_Å": {"O1–Ir(s)": [2.03], "O4–Ir(s)": [2.03]}, "own_bonds_Å": {"O1–C2": 1.27, "C2–H3": 1.1, "C2–O4": 1.27}, "bader_charge_e": -0.24, "bader_charges_e": {"O1": -0.99, "C2": 1.58, "H3": 0.16, "O4": -0.99}, "work_function_eV": {"the_layer_alone": 8.29, "with_it": 7.64}, "wavenumbers_cm-1": "171 186 250 371 400 434 745 949 1281 1302 1423 3036", "to_the_nearest_spectators_Å": ["C2–F(l) 2.55", "C2–F(l) 2.59", "O1–F(l) 2.82"], "structure_Å": "O1 0.00 0.00 2.01; C2 0.57 -0.99 2.58; H3 0.58 -0.98 3.68; O4 1.14 -1.97 2.01; Ir(s) -0.09 0.19 -0.01; Ir(s) 1.25 -2.14 -0.01; F(l) 2.70 0.25 1.89; F(l) -1.57 -2.27 1.90; F(l) -2.81 0.18 1.89"}, "run_times": ["a search for a fragment's layers with the learned potential PET-MAD (118 atoms): 2,085 s on 16 vCPUs (AMD EPYC).", "anneals by molecular dynamics, and relaxations with a learned potential, and not DFT (108 atoms): 127 s on one shared H100.", "relaxations with a learned potential, and not DFT, 2 runs (108 to 112 atoms): 1 to 2 s each on one shared H100.", "rev-vdW-DF2 relaxation of a slab in our DFT code, 9 runs (108 to 112 atoms): 71 to 400 s each on 16 vCPUs (AMD EPYC, Intel Xeon).", "rev-vdW-DF2 single point on a slab in our DFT code, with a search for lower electronic states, 3 runs (108 to 112 atoms): 63 to 1,891 s each on 16 vCPUs (AMD EPYC, Intel Xeon).", "a search for a fragment's poses with the learned potential PET-MAD (100 atoms): 821 s on 16 vCPUs (AMD EPYC).", "a search for a fragment's poses among spectators with the learned potential PET-MAD (112 atoms): 461 s on 16 vCPUs (Intel Xeon).", "r²SCAN+rVV10 single point on a slab in our DFT code, with a search for lower electronic states, 2 runs (108 to 112 atoms): 305 to 537 s each on 16 vCPUs (AMD EPYC).", "optB88-vdW single point on a slab in our DFT code, with a search for lower electronic states, 2 runs (108 to 112 atoms): 67 to 228 s each on 16 vCPUs (AMD EPYC, Intel Xeon).", "RPBE single point on a slab in our DFT code, with a search for lower electronic states, 2 runs (108 to 112 atoms): 52 to 101 s each on 16 vCPUs (AMD EPYC, Intel Xeon).", "rev-vdW-DF2 force constants of an adsorbate by finite differences in our DFT code (112 atoms): 861 s on 16 vCPUs (AMD EPYC)."]}